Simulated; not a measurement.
{"formula": "RuPdAl2", "space_group": "Fm-3m", "property": "optical response and colour of a metal", "method": {"name": "r²SCAN", "program": "dft", "known_error": "In our tests on 21 metals, its reflectance near 633 nm missed the measured one by 4 percentage points in the median, but by 19 to 28 in copper, TiN and AuAl₂, and in an earlier test by 38 in VN."}, "notes": ["The spectrum is that of independent particles, without local fields or spin–orbit coupling. The free electrons' damping isn't calculated, but taken as 0.1 eV. The transitions between bands are smeared by 0.1 eV, and their lifetimes, which would smooth peaks and dips, are left out.", "A reflectance is a flat surface's at normal incidence, and the colour is that of its mirror reflection in daylight. They and ε are means over polarisations. The film is free-standing and has that mean ε, and the sunlight is AM1.5G. The sphere is far smaller than the wavelength, and a value for a range is a mean over photon energy.", "The lowest plasmon is taken as the first energy at which ε₁ rises through zero with an ε₂ under 2, or under 5 if that zero is sharp. The strongest peak of energy loss can lie far higher. Over 8 eV ε₁ often grazes zero, so the plasmon can be many eV wide, and another zero could have counted. Its energy hasn't been tested against measurement."], "structure": {"cell": {"a": 6.005}, "sites": [["Ru", "4a", 0, 0, 0], ["Pd", "4b", 0.5, 0.5, 0.5], ["Al", "8c", 0.25, 0.25, 0.25]], "relaxed_in": "r²SCAN", "starting_structure": "a calculated one from the Alexandria database"}, "values": {"unscreened_plasma_energy_of_free_electrons_eV": 4.91, "lowest_plasmon_eV": 19.91, "interband_onset_eV": null, "reflectance_percent": {"450 nm": 43, "550 nm": 43, "633 nm": 52, "650 nm": 52}, "permittivity_at_633_nm": {"ε1": -2.2, "ε2": 15}, "interband_ε2": {"0.5 eV": 34, "0.75 eV": 31, "1 eV": 24, "1.25 eV": 21, "1.5 eV": 19, "2 eV": 14, "3 eV": 9.0, "5 eV": 6.0}, "plasmonic_quality_−ε1/ε2_at_633_nm": 0.15, "colour_CIELAB": {"L*": 73, "a*": 5, "b*": 3, "C*": 6}, "sunlight_absorbed_by_an_opaque_piece_percent": 45, "daylight_through_a_10_nm_film_percent": 35, "absorption_of_a_small_sphere_in_water_um2_per_um3": {"400 to 700 nm": 20, "700 to 1350 nm": 6.9}, "mean_interband_ε2_from_800_to_2500_nm": 26}, "ground_state": {"method": "r²SCAN", "program": "dft", "energy_above_hull_meV_per_atom": 56, "magnetic_order": "none"}, "notes_on_the_results": {"notes": ["The mean ε₁ first rises through zero at 2.23 eV, but with an ε₂ of 11 that is too damped to count as a plasmon. The lowest zero that is sharp, or has little loss, is the plasmon at 19.91 eV.", "Up to 8 eV, the mean ε₂ of the transitions between bands has local peaks of 36 at 0.6 eV and 11 at 7.5 eV. It is already over 1 at 0.3 eV, the lowest energy that is looked at, so no onset is given. A clear window, in which it stays under 1 just above the plasmon, is looked for only where the plasmon lies under 5 eV.", "The absorption of a small sphere of it in water has no strong, clear peak between 0.5 and 5 eV, but rises to 54 μm² per μm³ by 5 eV. The sphere's plasmon needs ε₁ near −3.5 and a small ε₂.", "The remaining notes are on the crystal's structure and ground state.", "The crystal lies 56 meV per atom above another structure of this formula, one from Alexandria in space group P4/mmm."]}, "run_times": {"this_property": ["r²SCAN single point with independent-particle optics (4 atoms, 10×10×10 k-mesh, 49 bands, k·p interpolation between the k-points): 19 s on 4 vCPUs (AMD EPYC)."]}}